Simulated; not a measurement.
{"formula": "Cs2ThCl6", "space_group": "P-3m1", "property": "spin–orbit splittings at the band edges", "method": {"name": "r²SCAN with spin–orbit coupling", "program": "dft", "known_error": "In our tests on 11 semiconductors with no atom heavier than tellurium, r²SCAN's split-off energies were typically 5% under the measured ones (in Carrier and Wei, arXiv:cond-mat/0403409), while its gaps are usually too narrow, and its spin splittings have had only one test against measurement (Sakano et al., arXiv:1205.3005)."}, "notes": ["The bands, and so the gap, were made self-consistent with spin–orbit coupling, with no atom moved.", "The crystal has an inversion, which with time reversal keeps every level twofold, so no band's spins are split.", "The remaining notes are on the crystal's structure and ground state.", "A real form can lie above another if it is made at high pressure or temperature. DFT can also misrank two forms, as r²SCAN puts rutile above anatase, and hcp Co above bcc.", "The gap of a halide in r²SCAN+rVV10 is typically 25 to 35% too narrow, by our tests."], "caution": "The crystal's structure or ground state is in some doubt; see the notes after the results.", "values": {"r²SCAN_gap_without_the_coupling_eV": 5.2, "r²SCAN_gap_with_the_coupling_eV": 5.15, "valence_top_at": "Γ", "conduction_bottom_at": "A", "valence_spin_splitting_meV": 0, "valence_spin_splitting_coefficient_α_eV_Å": 0, "conduction_spin_splitting_meV": 0, "conduction_spin_splitting_coefficient_α_eV_Å": 0}, "structure": {"cell": {"a": 7.541, "c": 5.972}, "sites": [["Cs", "2d", "1/3", "2/3", 0.2624], ["Th", "1a", 0, 0, 0], ["Cl", "6i", 0.1718, 0.8282, 0.754]], "relaxed_in": "r²SCAN+rVV10", "starting_structure": "a measured one from the Crystallography Open Database"}, "ground_state": {"method": "r²SCAN+rVV10", "program": "dft", "energy_above_hull_meV_per_atom": 14, "magnetic_order": "none"}, "notes_on_the_results": {"notes": ["Without the coupling, neither edge is a threefold level that lies clear of the other bands, so no split-off energy is given.", "The remaining notes are on the crystal's structure and ground state.", "The crystal lies 14 meV per atom above another structure of this formula, one from our own calculations in space group C2/c."]}, "run_times": {"this_property": ["r²SCAN single point, 2 runs (9 atoms): 7 s (36 k-points) and 12 s (175 k-points) on 4 vCPUs (AMD EPYC).", "r²SCAN single point with band energies, 2 runs (9 atoms, 36 k-points): 11 s (bands at 31 k-points) and 15 s (bands at 55 k-points) on 4 vCPUs (AMD EPYC).", "r²SCAN+SOC single point with band energies (9 atoms, 36 k-points, with a search for the band edges over many further k-points): 8 s on 16 vCPUs (AMD EPYC).", "Together these used 5.1 vCPU-minutes."]}}